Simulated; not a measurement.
{"formula": "MgZn11Al", "space_group": "C2/m", "property": "electric field gradients and quadrupole couplings", "method": {"name": "r²SCAN", "program": "dft", "known_error": "In our tests on 74 crystals, 83 quadrupole couplings of various elements lay typically 10% from the measured ones, and within 25% four times in five, though small ones can be far off."}, "notes": ["The gradients are for atoms at rest. Vzz is the tensor's principal value of largest size. A coupling is the size of eQVzz/h, for the isotope's tabulated quadrupole moment Q (Stone, IAEA, INDC(NDS)-0833, 2021). A site's number counts its element's sites in the structure's order.", "At Mg, Zn1, Zn2, Zn3 and Zn4, a coarser mesh of k-points may change the gradient by up to a quarter, or by 0.04 × 10²¹ V/m² where it is small."], "caution": "Some of these results are doubtful; see the notes after them.", "structure": {"cell": {"a": 5.197, "b": 12.272, "c": 6.727, "beta": 112.95}, "sites": [["Mg", "2a", 0, 0, 0], ["Zn", "2c", 0, 0, 0.5], ["Zn", "4e", 0.25, 0.25, 0], ["Zn", "8j", 0.111, 0.39, 0.2171], ["Zn", "8j", 0.1751, 0.1765, 0.3502], ["Al", "2d", 0, 0.5, 0.5]], "relaxed_in": "r²SCAN", "starting_structure": "a calculated one from the Alexandria database"}, "values": {"sites": {"Mg": {"Vzz_1e21_V_per_m2": 0.22, "asymmetry": 0.34, "isotope": "25Mg", "quadrupole_coupling_size_MHz": 1.04, "highest_NQR_line_MHz": 0.307}, "Zn1": {"Vzz_1e21_V_per_m2": 0.99, "asymmetry": 0.67, "isotope": "67Zn", "quadrupole_coupling_size_MHz": 2.93, "highest_NQR_line_MHz": 0.82}, "Zn2": {"Vzz_1e21_V_per_m2": 1.55, "asymmetry": 0.54, "isotope": "67Zn", "quadrupole_coupling_size_MHz": 4.57, "highest_NQR_line_MHz": 1.3}, "Zn3": {"Vzz_1e21_V_per_m2": -1.8, "asymmetry": 0.86, "isotope": "67Zn", "quadrupole_coupling_size_MHz": 5.31, "highest_NQR_line_MHz": 1.44}, "Zn4": {"Vzz_1e21_V_per_m2": 2.59, "asymmetry": 0.65, "isotope": "67Zn", "quadrupole_coupling_size_MHz": 7.65, "highest_NQR_line_MHz": 2.14}, "Al": {"Vzz_1e21_V_per_m2": 0.54, "asymmetry": 0.18, "Vzz_axis": "at 74° to its shortest bond (to Zn)", "isotope": "27Al", "quadrupole_coupling_size_MHz": 1.92, "highest_NQR_line_MHz": 0.573}}}, "ground_state": {"method": "r²SCAN", "program": "dft", "energy_above_hull_meV_per_atom": 50, "magnetic_order": "none"}, "notes_on_the_results": {"notes": ["At Al, a coarser mesh of k-points changes the gradient by 8%.", "By Löwdin's projections, Al's p orbital along the axis of Vzz holds 1.24 electrons, and the two across it 1.20 each on average. These counts move charge from anions to cations, so they compare only between sites with like neighbours, and to about 0.03 electron. In our tests an imbalance of under 0.2 electron followed the gradient poorly.", "Where the asymmetry is near 1, Vzz's sign and axis say little."]}, "run_times": {"this_property": ["r²SCAN single point with electric field gradients, 2 runs (13 atoms): 16 s (450 k-points) and 26 s (960 k-points) on 16 vCPUs (AMD EPYC).", "r²SCAN single point (13 atoms, 450 k-points): 21 s on 16 vCPUs (AMD EPYC).", "Together these used 17 vCPU-minutes."]}}